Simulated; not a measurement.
{"formula": "AlCl3", "space_group": "C2/m", "property": "relaxed structure and ground state", "method": {"name": "LAK", "program": "VASP 6.6.1", "in_general": "The crystal is relaxed with density functional theory in VASP, a plane-wave PAW code, using LAK, a meta-GGA functional, with spin. DFT starts from a learned potential's guess (PET-MAD or PET-OMat) where that lies near the starting structure, and from the starting structure too where the guess goes far. A few collinear magnetic orders are tried wherever a moment survives, and the relaxation keeps the starting symmetry unless such an order lowers it. All this is at 0 K, for perfectly ordered crystals, without zero-point energy, spin–orbit coupling, a Hubbard U or long-range dispersion forces. VASP gives the energies, forces and stresses, and our own optimiser moves the atoms and the cell, with the stress corrected for the finite cutoff."}, "values": {"volume_Å3_per_atom": 22.45, "density_g_per_cm3": 2.47, "formation_energy_eV_per_atom": -1.825, "band_gap_eV": 6.03, "least_direct_gap_eV": 6.11, "magnetic_order": "none"}, "structure": {"cell": {"a": 5.964, "b": 10.321, "c": 6.148, "beta": 108.34}, "sites": [["Al", "4g", 0, 0.1665, 0], ["Cl", "4i", 0.2138, 0, 0.2282], ["Cl", "8j", 0.2474, 0.1793, 0.7738]], "relaxed_in": "LAK", "starting_structure": "a measured one from the Crystallography Open Database", "before_relaxation": {"space_group": "C2/m", "cell": {"a": 5.914, "b": 10.234, "c": 6.148, "beta": 108.25}, "sites": [["Al", "4g", 0, 0.1662, 0], ["Cl", "4i", 0.2147, 0, 0.2263], ["Cl", "8j", 0.2482, 0.1787, 0.7752]]}}, "measured": ["Measured at an unlisted temperature: a = 5.914 Å, b = 10.234 Å, c = 6.148 Å and β = 108.25° (Zhurnal Neorganicheskoi Khimii 37, 266, 1992; COD 1535669). The relaxed volume is 1.6% larger. In the measured cell, the relaxed fractional coordinates put every atom within 0.02 Å of its measured place."], "notes_on_the_results": {"notes": ["Relaxed AlCl₃: space group C2/m, 8 atoms in the primitive cell, 22.45 Å³ per atom, 2.47 g/cm³", "Neighbours: Al has 6 Cl at 2.33 Å [AlCl₆ octahedron, angles 85 to 94°]. Cl1 has 2 Al at 2.33 Å (95° apart). Cl2 has 2 Al at 2.33 Å (95° apart). The shortest Al–Al distance is 3.44 Å.", "The strongest bonds, judged by their lengths, form layers, and the shortest contact between those is Cl–Cl at 3.68 Å.", "Formation energy: −1.825 eV per atom, from fcc Al (space group Fm-3m) and Cl₂ molecules.", "Magnetism: no moments survive from a start with parallel spins.", "Band gap (LAK): 6.03 eV, indirect, from the zone-boundary point k = (0, 1, 0) to the zone-boundary point k = (0.5, 0.5, −0.5). The least direct gap is 6.11 eV, at the zone-boundary point k = (0, 1, 0). Here k is in the reciprocal axes of the conventional cell."]}, "run_times": {"this_calculation": ["VASP, LAK single point (8 atoms, 3×3×3 k-mesh, spin-polarised, light settings): 1.7 min on 4 vCPUs (AMD EPYC).", "The learned potential PET-OMat, finite-difference Hessian to precondition DFT's relaxation, 2 runs (8 atoms): 9 to 18 s each on 4 vCPUs.", "VASP, LAK relaxation (8 atoms, 3×3×3 k-mesh, 4 steps): 4.0 min on 4 vCPUs (AMD EPYC).", "VASP, LAK relaxation (8 atoms, 5×5×5 k-mesh, 3 steps): 3.1 min on 16 vCPUs (AMD EPYC).", "VASP, LAK single point with band energies (8 atoms, 60 k-points, bands at 143 k-points): 8.3 min on 4 vCPUs (AMD EPYC).", "Together these used 1.8 vCPU-hours."]}}